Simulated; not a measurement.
{"formula": "YScAuIn", "space_group": "F-43m", "property": "relaxed structure and formation energy", "method": {"name": "r²SCAN", "program": "our DFT code", "known_error": "On alloys and other crystals with few anions or none in our tests, it missed measured formation enthalpies by 0.05 eV per atom and volumes by 1.5% on average. Its competing phases and elements may have used any of our builds. Put on one zero, their energies agreed within 0.13 meV per atom in nine of ten, but about one magnetic run in fifty ended in another state."}, "notes": ["A learned potential took the relaxation's first steps, and DFT finished it. No distortion of lower symmetry was looked for, except any that an order of spins or orbitals brings, so the crystal may be unstable against one.", "The values with spin–orbit coupling rest on a further run, with no atom moved. All the others leave it out. In our tests on six compounds, our DFT code and VASP differed by 0.01 eV per atom on average in the coupling's effect on the formation energy.", "The hull is built from a list of measured and predicted phases of these elements, in the same method. Most of those were relaxed by a learned potential and then loosely by DFT, which in a few left the potential's cell as it was.", "In our tests the cohesive energies of 22 transition metals missed by 0.4 eV per atom on average, and a compound carries its elements' errors in proportion.", "The states at the Fermi level are averaged over about 0.1 eV.", "Our list of phases has no other structure of this formula, so none was compared."], "structure": {"cell": {"a": 7.165}, "sites": [["Y", "4a", 0, 0, 0], ["Sc", "4b", 0.5, 0.5, 0.5], ["Au", "4c", 0.25, 0.25, 0.25], ["In", "4d", 0.75, 0.75, 0.75]], "relaxed_in": "r²SCAN", "before_relaxation": {"source": "a calculated one from the Alexandria database", "space_group": "F-43m", "cell": {"a": 7.197}, "sites": [["Y", "4a", 0, 0, 0], ["Sc", "4b", 0.5, 0.5, 0.5], ["Au", "4c", 0.25, 0.25, 0.25], ["In", "4d", 0.75, 0.75, 0.75]]}}, "values": {"formation_energy_eV_per_atom": -0.674, "energy_above_hull_meV_per_atom": 88, "cohesive_energy_eV_per_atom": 4.17, "band_gap_eV": 0.0, "states_at_fermi_level_per_eV_per_atom": 0.55, "unenhanced_sommerfeld_coefficient_mJ_per_K2_per_mol_of_atoms": 1.3, "density_g_per_cm3": 8.05, "volume_Å3_per_atom": 22.99, "magnetic_order": "none", "formation_energy_with_spin_orbit_eV_per_atom": -0.687, "band_gap_with_spin_orbit_eV": 0.0, "states_at_fermi_level_with_spin_orbit_per_eV_per_atom": 0.56, "dimensions_of_bonding": 3, "is_polar": false, "nearest_neighbours_Å": {"Sc–Au": 3.1, "Y–Au": 3.1, "Y–In": 3.1}, "neighbours": {"Y": "4 Au at 3.10 Å, 4 In at 3.10 Å and 6 Sc at 3.58 Å", "Sc": "4 Au at 3.10 Å, 4 In at 3.10 Å and 6 Y at 3.58 Å", "Au": "4 Y at 3.10 Å, 4 Sc at 3.10 Å and 6 In at 3.58 Å", "In": "4 Y at 3.10 Å, 4 Sc at 3.10 Å and 6 Au at 3.58 Å"}, "lowest_mixture_of_other_formulas": [{"formula": "Y5Au2In4", "space_group": "Pbam", "share_of_atoms": 0.412, "formation_energy_eV_per_atom": -0.771, "structure_is_by_analogy": true}, {"formula": "Sc5Au2In4", "space_group": "Pbam", "share_of_atoms": 0.275, "formation_energy_eV_per_atom": -0.695, "structure_is_by_analogy": true}, {"formula": "Sc2Au", "space_group": "Pnma", "share_of_atoms": 0.188, "formation_energy_eV_per_atom": -0.715, "structure_is_from": "the Materials Project"}, {"formula": "YAu", "space_group": "Cmcm", "share_of_atoms": 0.125, "formation_energy_eV_per_atom": -0.957, "structure_is_from": "the Materials Project"}], "energy_above_that_mixture_meV_per_atom": 88}, "notes_on_the_results": {"notes": ["The formation energy is relative to hcp Y (ferromagnetic in r²SCAN, unlike the real metal; the moments lower that metal by about 40 meV per Y atom), hcp Sc (ferromagnetic in r²SCAN, unlike the real metal; the moments lower that metal by about 40 meV per Sc atom), fcc Au and tetragonal In.", "No lower state came from starting with parallel or opposed spins."]}, "run_times": {"relaxation_and_ground_state": ["The learned potential PET-MAD, first guess at the structure, which DFT may not use (4 atoms): 13 s on 4 vCPUs (AMD EPYC).", "Our DFT code, r²SCAN single point, 9 runs: from 3 s (4 atoms, 7×7×7 k-mesh, light settings) to 22 s (8 atoms, 256 k-points, spin-polarised, light settings) on 4 vCPUs (AMD EPYC), summing to 72 s.", "Our DFT code, r²SCAN relaxation, 2 runs (4 atoms, 4 steps): 11 s (432 k-points) and 11 s (13×13×13 k-mesh) on 4 vCPUs (AMD EPYC).", "Our DFT code, r²SCAN single point with band energies (4 atoms, 8×8×8 k-mesh, bands at 96 k-points): 9 s on 4 vCPUs (AMD EPYC).", "Our DFT code, r²SCAN single point with density of states (4 atoms, 12×12×12 k-mesh): 13 s on 4 vCPUs (AMD EPYC).", "Our DFT code, r²SCAN+SOC single point with density of states (4 atoms, 12×12×12 k-mesh): 15 s on 16 vCPUs (AMD EPYC).", "Together these used 13 vCPU-minutes."]}}